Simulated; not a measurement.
{"formula": "Li2Ba6Pb3(P4O13)2(P2O7)2", "space_group": "P-1", "property": "orbital make-up of the electronic states", "method": {"name": "r²SCAN, with Löwdin's projections of the states", "program": "our DFT code", "known_error": "In our tests on 61 crystals, our DFT code and VASP agreed within 0.05 eV on a centre and 1 point on a share nine times in ten, but another choice of orbitals often changes a share by 10 to 60% of itself, and typically moves a centre by 0.1 eV, or by 0.3 for an early metal's d and 0.7 for a metal's p."}, "notes": ["Our DFT code projects the states on free atoms' orbitals, made orthogonal by Löwdin's method, and our own script averages over energy, so counts and shares are approximate.", "A shell's centre is the mean energy of the middle 80% of its filled states, over all its element's atoms, and its marks are the means around their 10% and 90% points. Its count includes its share of the bonds, so a formally empty shell has one too.", "What a shell has below the lowest energy that is counted, as in the 2s bands of N, O and F, is left out, so its count can be short.", "Energies are from the valence-band top, and states are counted down to −12 eV, or −17 for Ba 5p and Pb 6s. A shell may have gaps between its marks, so its centre is a mean and needn't be a level. Weight in a distant band can pull a mark far out, and the centre too.", "The shares of the highest filled and the lowest empty state are means over any states that are degenerate with them. Those within 0.3 eV can differ, since a flatter band nearby can outweigh that state.", "The rest of the states lies in shells that aren't named, such as most elements' outer s, or in no orbital, as between the atoms. Most metals' empty p shells aren't projected on, so their neighbours' counts and shares take in part of that weight.", "The empty d shell of Ba is projected on for the shares, and not for the counts.", "The d shell of Ba is wide enough to take in part of the neighbours' states, so its weight in the filled states can be too high.", "These states are calculated without spin–orbit coupling, which would split Ba 5p and Pb 6p.", "The remaining notes are on the crystal's structure and ground state.", "The gap in r²SCAN is typically 20 to 30% too narrow, by our tests.", "With spin–orbit coupling a gap in r²SCAN is usually too narrow, so it needn't be nearer the real one than the gap without."], "caution": "The crystal's structure or ground state is in some doubt; see the notes after the results.", "values": {"filled_shells": {"Ba 5p": {"electrons_per_atom": 5.9, "centre_eV": -10.26, "lower_mark_eV": -10.6, "upper_mark_eV": -8.8}, "Pb 6s": {"electrons_per_atom": 1.9, "centre_eV": -4.95, "lower_mark_eV": -7.7, "upper_mark_eV": -0.4}, "Pb 6p": {"electrons_per_atom": 0.8, "centre_eV": -3.54, "lower_mark_eV": -6.5, "upper_mark_eV": -1.0}, "P 3p": {"electrons_per_atom": 1.1, "centre_eV": -5.5, "lower_mark_eV": -9.8, "upper_mark_eV": -2.6}, "O 2p": {"electrons_per_atom": 5.1, "centre_eV": -2.96, "lower_mark_eV": -6.9, "upper_mark_eV": -0.8}}, "shares_within_0.3_eV_of_the_valence_band_top_percent": {"O 2p": 80, "Pb 6s": 15, "Pb 6p": 2, "Ba 5d": 1, "the rest": 2}, "shares_within_0.3_eV_of_the_conduction_band_bottom_percent": {"Pb 6p": 77, "O 2p": 8, "Ba 5d": 2, "P 3p": 1, "the rest": 11}, "shares_of_the_highest_filled_state_percent": {"O 2p": 78, "Pb 6s": 18, "Pb 6p": 2, "the rest": 2}, "shares_of_the_lowest_empty_state_percent": {"Pb 6p": 72, "O 2p": 5, "Ba 5d": 2, "P 3p": 1, "the rest": 21}}, "structure": {"cell": {"a": 7.576, "b": 7.861, "c": 15.743, "alpha": 80.48, "beta": 84.79, "gamma": 78.63}, "sites": [["Li", "2i", 0.0068, 0.4903, 0.3088], ["Ba", "2i", 0.1616, 0.0047, 0.243], ["Ba", "2i", 0.2394, 0.6483, 0.4923], ["Ba", "2i", 0.4072, 0.6651, 0.7487], ["Pb", "1a", 0, 0, 0], ["Pb", "2i", 0.3869, 0.3036, 0.0045], ["P", "2i", 0.0314, 0.5931, 0.8779], ["P", "2i", 0.1829, 0.0497, 0.5923], ["P", "2i", 0.2152, 0.6342, 0.1436], ["P", "2i", 0.2726, 0.2566, 0.4233], ["P", "2i", 0.3318, 0.0323, 0.8437], ["P", "2i", 0.3832, 0.2595, 0.678], ["O", "2i", 0.0088, 0.1673, 0.6117], ["O", "2i", 0.0409, 0.645, 0.7805], ["O", "2i", 0.0482, 0.5862, 0.0997], ["O", "2i", 0.0945, 0.3855, 0.427], ["O", "2i", 0.1004, 0.2662, 0.0788], ["O", "2i", 0.1786, 0.9577, 0.818], ["O", "2i", 0.174, 0.6192, 0.2396], ["O", "2i", 0.1894, 0.8573, 0.6189], ["O", "2i", 0.2179, 0.5476, 0.9133], ["O", "2i", 0.2233, 0.8219, 0.1016], ["O", "2i", 0.2459, 0.0787, 0.493], ["O", "2i", 0.2588, 0.4284, 0.6488], ["O", "2i", 0.295, 0.0877, 0.9327], ["O", "2i", 0.3159, 0.1886, 0.3385], ["O", "2i", 0.3406, 0.0973, 0.64], ["O", "2i", 0.3379, 0.2179, 0.7794], ["O", "2i", 0.3835, 0.5058, 0.1175], ["O", "2i", 0.4195, 0.7453, 0.3387], ["O", "2i", 0.4248, 0.3281, 0.4533], ["O", "2i", 0.4864, 0.086, 0.168]], "relaxed_in": "r²SCAN", "starting_structure": "a measured one from the Crystallography Open Database"}, "ground_state": {"method": "r²SCAN", "program": "our DFT code", "energy_above_hull_meV_per_atom": 0, "magnetic_order": "none"}, "notes_on_the_results": {"notes": ["The highest energy at which Ba 5p holds most of the states is −9.96 eV, and the next band begins 0.05 eV above that.", "The remaining notes are on the crystal's structure and ground state.", "The ground state's band edges weren't searched for again with spin–orbit coupling, so its gap with that may be too wide."]}, "run_times": {"this_property": ["Our DFT code, r²SCAN single point with density of states, 2 runs (63 atoms, 48 k-points, 256-point k-mesh for the density of states): 13 to 14 min each on 16 vCPUs (AMD EPYC).", "Of these, the runs added for the analysis of the shells (methods run: r²SCAN) used 3.7 vCPU-hours.", "Of these, the runs added for the analysis of the band edges (methods run: r²SCAN) used 3.4 vCPU-hours.", "A calculation may also rest on runs that weren't added for it."]}}